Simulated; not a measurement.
{"material": "amorphous SiO₂/largely crystalline HfO₂ with an oxide layer of 75% Sc and 25% Bi", "family": "dipole layers between amorphous silica and largely crystalline hafnia", "design": {"dopant": "Bi", "codopant": "Sc", "share": 75}, "added_cations_1e14_per_cm2": {"Bi": 1.81, "Sc": 5.44}, "method": "Learned potentials made this structure. NEP89 quenched the two films, and PET-MAD relaxed them, and then, with every mass set to 25 u, melted the middle of the stack at 5000 K, held it at 3200 K for 4.5 ps, cooled it to 1400 K in 9 ps and then to 100 K, and relaxed it. r²SCAN at 500 eV (PAW, Γ point, dipole correction) then relaxed it for up to 12 steps, towards 0.12 eV/Å. Atoms tagged 0 stayed where the potentials put them, and those tagged 2 moved as one body. The undoped stacks' and crystalline oxides' values were calculated beforehand in the DFT code, with the same PAW files. A threshold shift is the vacuum step of a blank, which is the same stack with a layer of HfO₂, less this stack's.", "check_against_measurements": "This method missed its check: for six elements, differences between mean shifts were 0.32 V off, where 0.25 was allowed and predicting no change gives 0.44. That supports a large change's direction, and not its size. The other quantities are unchecked. No measured shift was compared for Bi. Measured with Sc alone, in other stacks: −0.05 V for a whole film of its oxide, with fixed charge taken out (Adachi et al., ECS Transactions 11(4), 157, 2007).", "limits": "There is no silicon channel, gate metal or fixed charge, and the layer was put at the interface by hand. The potentials have no explicit long-range electrostatics. PET-MAD's energies favour large dipoles more than r²SCAN's do, so it probably exaggerates differences between layers. The slab's free faces can set its gap. The melt's height is fixed by an assumed volume for each oxide, which the added thickness mostly repeats.", "note": "This is one small glass. Its step scatters from glass to glass by 0.6 to 1.2 V, depending on the layer, so only the mean of many is a prediction. A state's shares are as the DFT code divides it among the atoms, and another division would give other shares.", "zero_of_the_shifts": "The blank only adds HfO₂ to HfO₂, which should shift nothing, yet its vacuum step lies 0.26 ± 0.05 V from that of the stack with no layer, for an unknown cause. So the zero of these shifts is unsure by about that much, and those from the blank were mostly more negative than the measured ones.", "threshold_shift_of_all_cells_V": {"mean": -0.292, "standard_error": 0.066, "cells": 126, "mean_from_the_stack_with_no_layer": -0.022}, "r2SCAN": {"vacuum_step_hafnia_less_silica_eV": -1.827, "slab_gap_eV": 3.574, "highest_filled_state_shares": {"O": 0.82, "Si": 0.04, "Hf": 0.0, "Sc": 0.01, "Bi": 0.13}, "lowest_empty_state_shares": {"O": 0.35, "Si": 0.0, "Hf": 0.21, "Sc": 0.36, "Bi": 0.07}, "threshold_shift_V": 0.167, "largest_force_left_eV_per_angstrom": 0.337, "dopants": {"Bi": {"effective_coordination_number": 4.51, "oxygen_bond_angstrom": 2.27, "share_of_its_oxygens_on_Si": 0.5, "share_of_its_oxygens_on_Hf": 0.25}, "Sc": {"effective_coordination_number": 4.8, "oxygen_bond_angstrom": 2.091, "share_of_its_oxygens_on_Si": 0.35, "share_of_its_oxygens_on_Hf": 0.61}}, "Si_O_Si_bridges": 43, "oxygens_on_one_Si": 10, "O_O_bonds": 0}, "structure_from_the_learned_potentials": {"cell_angstrom": [10.5, 10.5, 29.0], "elements": "O O O O O O Si O O O O Si O Si O O O O O O Si Si O O O Si O O Si Si O O Si O O O Si Si O O O Si O Si O Si O O O O O Si Si Si O O Si Si O Si O Si O Si O O O Si O O O Si O Hf Hf O O Hf O Hf Hf O O Hf O O Hf O O O O O Hf Hf Hf O O O O O O Hf O Hf O O O Hf O Hf O Hf Hf Hf O O Hf O O O O O O Hf O O O O O O O O Hf O O O Hf Hf O O Hf Hf O O Sc Sc O O O Bi O Bi Sc O O O O O Sc Sc O O O Sc", "tags": "01110010100100101010101110010100001011001011010001100111001001001101110112221122112222222111111122212222122211122111112121111222112112212122211111111111111111111111", "positions_angstrom": [[5.513, 0.102, 5.616], [9.489, 0.652, 9.793], [10.134, 6.862, 12.316], [6.277, 6.91, 10.33], [1.048, 9.253, 6.379], [4.401, 6.578, 8.504], [4.36, 3.543, 9.744], [0.268, 1.223, 5.574], [5.307, 0.713, 12.56], [9.171, 1.807, 7.561], [7.974, 6.078, 5.446], [7.066, 3.252, 15.241], [6.774, 4.021, 6.425], [9.333, 6.546, 8.188], [7.914, 0.851, 11.949], [2.059, 8.61, 8.693], [9.269, 9.134, 11.316], [5.366, 3.629, 8.506], [9.598, 6.909, 9.804], [2.837, 3.448, 9.066], [5.151, 7.629, 9.446], [8.251, 4.642, 6.225], [4.73, 4.768, 10.746], [7.208, 7.202, 14.839], [7.414, 2.289, 18.164], [6.03, 10.327, 8.63], [4.247, 4.987, 6.462], [5.975, 0.068, 10.209], [10.263, 1.562, 8.713], [2.619, 8.934, 10.204], [8.074, 7.434, 7.633], [4.642, 2.486, 6.207], [9.298, 1.867, 5.941], [9.106, 3.44, 5.503], [10.489, 0.878, 12.204], [2.879, 0.58, 6.115], [6.831, 1.01, 13.144], [0.832, 2.103, 12.852], [4.71, 0.629, 8.089], [7.489, 8.835, 5.52], [4.609, 6.748, 14.789], [4.408, 0.924, 6.499], [1.287, 8.446, 11.034], [4.684, 0.681, 11.042], [7.22, 0.104, 7.576], [6.147, 5.498, 11.174], [5.75, 8.758, 8.393], [9.016, 5.047, 7.614], [2.831, 7.26, 6.559], [1.823, 2.586, 11.601], [3.241, 10.401, 10.718], [1.318, 0.357, 6.495], [1.547, 7.996, 7.285], [1.598, 3.491, 10.206], [1.226, 1.646, 14.369], [1.12, 4.953, 10.647], [7.268, 7.373, 6.2], [4.265, 6.544, 6.882], [7.123, 10.49, 14.341], [5.257, 3.793, 6.894], [1.049, 0.831, 8.032], [6.034, 6.182, 14.316], [5.643, 7.14, 6.24], [7.098, 10.354, 5.964], [4.532, 2.209, 10.613], [3.971, 8.082, 10.468], [0.276, 7.023, 7.568], [9.283, 0.258, 11.346], [6.03, 5.923, 12.739], [0.266, 2.89, 9.458], [8.124, 0.929, 5.302], [10.24, 7.878, 11.036], [8.59, 3.381, 15.925], [0.374, 1.847, 23.267], [0.375, 7.102, 23.265], [5.627, 3.0, 23.688], [2.17, 2.031, 19.654], [5.647, 3.397, 18.246], [9.128, 8.251, 23.69], [9.125, 9.687, 22.161], [0.448, 0.954, 19.444], [9.234, 9.995, 19.943], [2.119, 8.249, 23.691], [7.374, 7.103, 23.27], [7.374, 0.598, 21.68], [3.874, 0.597, 21.678], [2.125, 4.436, 22.168], [5.625, 8.251, 23.698], [9.125, 5.809, 23.638], [9.211, 1.984, 19.807], [5.562, 1.979, 19.728], [5.572, 7.211, 19.843], [5.662, 8.73, 18.439], [2.119, 8.706, 18.334], [7.455, 0.877, 19.592], [8.974, 7.204, 19.891], [7.378, 3.324, 21.874], [3.874, 5.849, 21.683], [0.378, 5.84, 21.686], [6.639, 4.838, 15.081], [0.376, 3.314, 21.876], [3.874, 7.1, 23.27], [5.622, 0.56, 23.635], [2.123, 9.685, 22.16], [5.661, 9.964, 20.044], [0.374, 8.564, 21.867], [2.127, 5.807, 23.64], [5.626, 4.44, 22.164], [7.266, 4.808, 17.93], [3.838, 0.899, 19.602], [7.426, 10.003, 18.062], [5.624, 9.688, 22.166], [9.128, 4.438, 22.167], [7.285, 6.035, 19.591], [5.658, 4.654, 20.012], [9.068, 4.659, 20.045], [2.27, 3.482, 18.016], [7.274, 7.425, 17.998], [2.122, 2.996, 23.696], [7.021, 2.52, 13.782], [3.875, 3.323, 21.879], [3.891, 2.143, 17.741], [1.923, 4.719, 19.688], [3.874, 6.09, 19.51], [4.004, 4.709, 18.038], [9.123, 0.557, 23.634], [3.875, 8.571, 21.881], [0.374, 0.59, 21.682], [0.324, 2.58, 17.93], [1.752, 4.06, 16.223], [7.373, 5.85, 21.686], [0.343, 7.789, 18.362], [9.008, 8.606, 18.418], [9.125, 2.999, 23.693], [5.623, 5.809, 23.638], [3.951, 10.102, 18.052], [7.375, 1.854, 23.263], [0.272, 6.126, 19.53], [7.374, 8.571, 21.879], [2.123, 0.555, 23.632], [3.874, 1.85, 23.264], [9.038, 3.486, 18.331], [3.967, 7.576, 17.876], [9.945, 5.735, 14.992], [4.682, 0.736, 16.329], [1.325, 10.323, 15.508], [7.448, 4.628, 10.907], [9.94, 5.322, 17.77], [2.207, 7.201, 19.755], [9.601, 4.816, 11.554], [9.074, 8.157, 16.417], [0.848, 7.225, 14.285], [7.483, 9.037, 15.556], [2.121, 9.982, 20.001], [5.623, 9.263, 16.356], [0.243, 9.177, 14.336], [1.994, 8.36, 16.247], [3.368, 10.336, 15.278], [8.482, 6.14, 16.321], [3.929, 8.263, 15.804], [5.895, 2.565, 16.159], [0.777, 10.35, 17.716], [10.455, 3.46, 13.226], [0.108, 3.751, 15.285]]}, "structure_after_r2SCAN": {"cell_angstrom": [10.5, 10.5, 29.0], "elements": "O O O O O O Si O O O O Si O Si O O O O O O Si Si O O O Si O O Si Si O O Si O O O Si Si O O O Si O Si O Si O O O O O Si Si Si O O Si Si O Si O Si O Si O O O Si O O O Si O Hf Hf O O Hf O Hf Hf O O Hf O O Hf O O O O O Hf Hf Hf O O O O O O Hf O Hf O O O Hf O Hf O Hf Hf Hf O O Hf O O O O O O Hf O O O O O O O O Hf O O O Hf Hf O O Hf Hf O O Sc Sc O O O Bi O Bi Sc O O O O O Sc Sc O O O Sc", "tags": "01110010100100101010101110010100001011001011010001100111001001001101110112221122112222222111111122212222122211122111112121111222112112212122211111111111111111111111", "positions_angstrom": [[5.513, 0.102, 5.616], [9.409, 0.697, 9.774], [10.084, 6.849, 12.308], [6.354, 6.85, 10.226], [1.048, 9.253, 6.379], [4.401, 6.578, 8.504], [4.358, 3.507, 9.73], [0.268, 1.223, 5.574], [5.284, 0.605, 12.508], [9.171, 1.807, 7.561], [7.974, 6.078, 5.446], [7.066, 3.056, 14.949], [6.774, 4.021, 6.425], [9.333, 6.546, 8.188], [7.977, 0.497, 12.046], [2.059, 8.61, 8.693], [9.311, 9.013, 11.076], [5.366, 3.629, 8.506], [9.657, 6.788, 9.789], [2.837, 3.448, 9.066], [5.191, 7.607, 9.43], [8.251, 4.642, 6.225], [4.819, 4.72, 10.705], [7.246, 7.047, 14.544], [7.416, 1.774, 17.727], [6.03, 10.327, 8.63], [4.247, 4.987, 6.462], [5.985, 0.075, 10.202], [10.263, 1.562, 8.713], [2.644, 8.863, 10.201], [8.074, 7.434, 7.633], [4.642, 2.486, 6.207], [9.298, 1.867, 5.941], [9.106, 3.44, 5.503], [10.631, 0.609, 12.046], [2.879, 0.58, 6.115], [6.803, 0.878, 13.066], [0.889, 1.884, 12.691], [4.71, 0.629, 8.089], [7.489, 8.835, 5.52], [4.654, 6.455, 14.295], [4.408, 0.924, 6.499], [1.352, 8.309, 11.041], [4.653, 0.641, 10.996], [7.22, 0.104, 7.576], [6.328, 5.352, 10.898], [5.75, 8.758, 8.393], [9.016, 5.047, 7.614], [2.831, 7.26, 6.559], [1.891, 2.452, 11.508], [3.227, 10.348, 10.691], [1.318, 0.357, 6.495], [1.547, 7.996, 7.285], [1.589, 3.448, 10.205], [1.347, 1.488, 14.205], [1.068, 4.855, 10.776], [7.268, 7.373, 6.2], [4.265, 6.544, 6.882], [6.882, 10.535, 14.457], [5.257, 3.793, 6.894], [1.049, 0.831, 8.032], [6.147, 5.98, 13.994], [5.643, 7.14, 6.24], [7.098, 10.354, 5.964], [4.518, 2.174, 10.604], [4.026, 8.055, 10.472], [0.276, 7.023, 7.568], [9.325, 0.105, 11.265], [6.47, 5.616, 12.49], [0.262, 2.89, 9.444], [8.124, 0.929, 5.302], [10.3, 7.76, 10.986], [8.565, 3.003, 15.643], [0.42, 1.352, 22.824], [0.42, 6.607, 22.822], [5.673, 2.505, 23.245], [2.203, 1.561, 19.22], [5.667, 2.928, 17.868], [9.174, 7.756, 23.246], [9.171, 9.192, 21.718], [0.481, 0.511, 19.065], [9.247, 9.507, 19.532], [2.165, 7.754, 23.248], [7.42, 6.608, 22.827], [7.42, 0.102, 21.237], [3.92, 0.102, 21.235], [2.17, 3.941, 21.725], [5.671, 7.756, 23.254], [9.171, 5.314, 23.195], [9.232, 1.506, 19.368], [5.599, 1.488, 19.334], [5.633, 6.734, 19.39], [5.709, 8.23, 17.982], [2.195, 8.238, 17.959], [7.486, 0.367, 19.135], [9.074, 6.737, 19.464], [7.424, 2.829, 21.43], [3.92, 5.354, 21.24], [0.423, 5.345, 21.242], [6.712, 4.682, 14.91], [0.422, 2.819, 21.433], [3.92, 6.604, 22.826], [5.667, 0.064, 23.192], [2.169, 9.189, 21.717], [5.777, 9.468, 19.571], [0.42, 8.069, 21.424], [2.173, 5.312, 23.196], [5.672, 3.945, 21.721], [7.288, 4.34, 17.566], [3.874, 0.427, 19.148], [7.566, 9.525, 17.51], [5.67, 9.193, 21.723], [9.174, 3.943, 21.724], [7.357, 5.578, 19.182], [5.71, 4.191, 19.602], [9.12, 4.179, 19.609], [2.334, 3.038, 17.577], [7.402, 6.98, 17.578], [2.168, 2.501, 23.253], [7.029, 2.457, 13.444], [3.921, 2.827, 21.436], [3.939, 1.662, 17.32], [1.968, 4.235, 19.258], [3.927, 5.624, 19.085], [4.058, 4.238, 17.645], [9.169, 0.062, 23.19], [3.921, 8.076, 21.437], [0.42, 0.095, 21.239], [0.363, 2.136, 17.43], [1.788, 3.874, 15.927], [7.419, 5.355, 21.242], [0.45, 7.235, 17.876], [9.169, 8.141, 18.009], [9.171, 2.504, 23.25], [5.668, 5.314, 23.195], [4.006, 9.607, 17.638], [7.421, 1.358, 22.82], [0.328, 5.607, 19.082], [7.42, 8.076, 21.436], [2.169, 0.06, 23.189], [3.919, 1.354, 22.821], [9.05, 2.989, 17.887], [3.997, 7.1, 17.441], [9.692, 5.248, 14.578], [4.906, 0.326, 15.806], [1.387, 10.182, 15.284], [7.598, 4.512, 10.471], [9.945, 4.827, 17.326], [2.264, 6.727, 19.364], [9.536, 4.754, 11.646], [9.244, 7.669, 15.957], [0.394, 7.197, 14.442], [7.6, 8.84, 15.322], [2.166, 9.517, 19.583], [5.674, 8.784, 15.95], [0.032, 9.275, 14.266], [2.046, 8.168, 15.89], [3.49, 10.011, 14.867], [8.356, 5.659, 15.965], [3.942, 7.944, 15.343], [5.861, 2.366, 15.788], [0.692, 9.86, 17.406], [10.355, 3.103, 13.036], [0.107, 3.47, 15.062]]}, "run_times": ["melt and quench of 2 cells with the learned potential PET-MAD, 64 runs (164 atoms): 3,296 to 5,388 s each on 4 vCPUs (AMD EPYC).", "r²SCAN relaxation, 126 runs (164 atoms): 92 to 1,962 s each on 16 vCPUs (AMD EPYC, Intel Xeon).", "HSE06 single point, 4 runs (164 atoms): 405 to 858 s each on 16 vCPUs (AMD EPYC, Intel Xeon)."]}